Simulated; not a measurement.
{"formula": "ScHfGa3", "space_group": "Cmcm", "property": "electric field gradients and quadrupole couplings", "method": {"name": "r²SCAN", "program": "dft", "known_error": "In our tests on 74 crystals, 83 quadrupole couplings of various elements lay typically 10% from the measured ones, and within 25% four times in five, though small ones can be far off."}, "notes": ["The gradients are for atoms at rest. Vzz is the tensor's principal value of largest size. A coupling is the size of eQVzz/h, for the isotope's tabulated quadrupole moment Q (Stone, IAEA, INDC(NDS)-0833, 2021). A site's number counts its element's sites in the structure's order.", "Spin–orbit coupling is left out, which can move the gradients at and beside Hf. In our tests it moved some heavy elements' by next to nothing, and Bi's in Bi₂Se₃ by over half."], "caution": "Some of these results are doubtful; see the notes after them.", "values": {"sites": {"Sc": {"Vzz_1e21_V_per_m2": -1.94, "asymmetry": 0.39, "isotope": "45Sc", "quadrupole_coupling_size_MHz": 10.3, "highest_NQR_line_MHz": 2.17}, "Hf": {"Vzz_1e21_V_per_m2": -13.5, "asymmetry": 0.38, "isotope": "177Hf", "quadrupole_coupling_size_MHz": 1104, "highest_NQR_line_MHz": 233}, "Ga1": {"Vzz_1e21_V_per_m2": 3.05, "asymmetry": 0.53, "Vzz_axis": "along a", "isotope": "69Ga", "quadrupole_coupling_size_MHz": 12.6, "highest_NQR_line_MHz": 6.6}, "Ga2": {"Vzz_1e21_V_per_m2": 4.99, "asymmetry": 0.07, "Vzz_axis": "along a", "isotope": "69Ga", "quadrupole_coupling_size_MHz": 20.6, "highest_NQR_line_MHz": 10.3}, "Ga3": {"Vzz_1e21_V_per_m2": 3.83, "asymmetry": 0.05, "Vzz_axis": "along a", "isotope": "69Ga", "quadrupole_coupling_size_MHz": 15.8, "highest_NQR_line_MHz": 7.93}}}, "structure": {"cell": {"a": 3.36, "b": 25.449, "c": 4.171}, "sites": [["Sc", "4c", 0, 0.0741, 0.25], ["Hf", "4c", 0, 0.7867, 0.25], ["Ga", "4c", 0, 0.3794, 0.25], ["Ga", "4c", 0, 0.4754, 0.25], ["Ga", "4c", 0, 0.6764, 0.25]], "relaxed_in": "r²SCAN", "starting_structure": "a calculated one from the Alexandria database"}, "ground_state": {"method": "r²SCAN", "program": "dft", "energy_above_hull_meV_per_atom": 37, "magnetic_order": "none"}, "notes_on_the_results": {"notes": ["By Löwdin's projections, Ga1's p orbital along the axis of Vzz holds 0.81 electrons, and the two across it 0.81 each on average; Ga2's p orbital along the axis of Vzz holds 0.79 electrons, and the two across it 0.82 each on average; Ga3's p orbital along the axis of Vzz holds 0.78 electrons, and the two across it 0.83 each on average. These counts move charge from anions to cations, so they compare only between sites with like neighbours, and to about 0.03 electron. In our tests an imbalance of under 0.2 electron followed the gradient poorly.", "At Sc and Hf, a coarser mesh of k-points may change the gradient by up to a quarter, or by 0.04 × 10²¹ V/m² where it is small."]}, "run_times": {"this_property": ["r²SCAN single point with electric field gradients, 2 runs (10 atoms): 23 s (1,280 k-points) and 28 s (2,500 k-points) on 16 vCPUs (AMD EPYC).", "r²SCAN single point (10 atoms, 540 k-points): 50 s on 4 vCPUs (AMD EPYC).", "Together these used 17 vCPU-minutes."]}}